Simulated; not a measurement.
{"formula": "YCoZn4", "space_group": "F-43m", "property": "band gap", "method": {"name": "HSE06, without phonons or spin–orbit coupling", "program": "dft", "known_error": "In our tests HSE06 closed several narrow gaps, of up to 0.3 eV, and an optical one of 0.75 eV. A zero can also be false where the real crystal has a lower symmetry."}, "notes": ["The remaining notes are on the crystal's structure and ground state.", "r²SCAN puts the magnetic metals Cr, Fe and Co too low in energy beside many of their compounds, so one that has been made can seem unstable, most of all where that element is among its competing phases.", "r²SCAN can give a metal moments that are too large, or that the real one lacks, and can choose the wrong order."], "caution": "The crystal's structure or ground state is in some doubt; see the notes after the results.", "values": {"band_gap_eV": 0.0}, "structure": {"cell": {"a": 7.193}, "sites": [["Y", "4a", 0, 0, 0], ["Co", "4c", 0.25, 0.25, 0.25], ["Zn", "16e", 0.6239, 0.6239, 0.6239]], "relaxed_in": "r²SCAN", "starting_structure": "a calculated one from the Alexandria database"}, "ground_state": {"method": "r²SCAN", "program": "dft", "energy_above_hull_meV_per_atom": 126, "band_gap_eV": 0.0, "magnetic_order": "antiferromagnetic"}, "notes_on_the_results": {"notes": ["The valence and conduction bands overlap, by at least 0.66 eV.", "The remaining notes are on the crystal's structure and ground state.", "In its magnetic order, a distortion strains the crystal by up to 0.5%, which is averaged out in the structure that is given."]}, "run_times": {"this_property": ["HSE06 single point with band energies (12 atoms, 108 k-points, bands at 6 k-points, spin-polarised): 2.2 min on 16 vCPUs (Intel Xeon).", "HSE06 single point (12 atoms, 108 k-points, spin-polarised): 21 s on 16 vCPUs (AMD EPYC).", "Together these used 42 vCPU-minutes."]}}